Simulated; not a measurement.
{"formula": "Tl5Ti2Cl12", "space_group": "C2", "property": "electric field gradients and quadrupole couplings", "method": {"name": "r²SCAN+U+rVV10 (U = 1.4 eV on Ti)", "program": "dft", "known_error": "In our tests on 74 crystals, none a known magnet or with a U, 83 quadrupole couplings lay typically 10% from the measured ones, but small ones can be far off, and in four salts with nearly degenerate d orbitals Fe's Mössbauer splittings were mostly 1.6 to 3 times too large."}, "notes": ["The gradients are for atoms at rest. Vzz is the tensor's principal value of largest size. A coupling is the size of eQVzz/h, for the isotope's tabulated quadrupole moment Q (Stone, IAEA, INDC(NDS)-0833, 2021). A site's number counts its element's sites in the structure's order.", "Spin–orbit coupling is left out, which can move the gradients at and beside Tl. In our tests it moved some heavy elements' by next to nothing, and Bi's in Bi₂Se₃ by over half.", "We haven't compared a gradient at Tl1, Tl2 and Tl3 with measurement, so the known error doesn't cover it.", "The gradients are those of the magnetic state, whose order, uneven filling of the orbitals or slight distortion can give a site a gradient or an asymmetry that the structure's symmetry forbids. Where it makes a site's atoms differ, the largest is given. An NQR line leaves out the hyperfine field of that order, which would split it.", "The remaining notes are on the crystal's structure and ground state.", "In our tests on five chlorides and bromides, the gap in r²SCAN with a U was up to 1.5 eV too narrow.", "r²SCAN+U+rVV10 can choose the wrong magnetic order, or give one to a crystal that really has none.", "A U can give moments to a compound with one d electron that really has none, as it does the metal SrVO₃, and VO₂, whose ions really pair.", "With a U, an order of the d orbitals can distort a crystal far more than it really does."], "caution": "Some of these results are doubtful; see the notes after them.", "values": {"sites": {"Tl1": {"Vzz_1e21_V_per_m2": -11.5, "asymmetry": 0.98}, "Tl2": {"Vzz_1e21_V_per_m2": -5.02, "asymmetry": 0.15}, "Tl3": {"Vzz_1e21_V_per_m2": -7.75, "asymmetry": 0.54}, "Ti1": {"Vzz_1e21_V_per_m2": -5.63, "asymmetry": 0.22, "isotope": "49Ti", "quadrupole_coupling_size_MHz": 33.6, "highest_NQR_line_MHz": 7.17}, "Ti2": {"Vzz_1e21_V_per_m2": -0.39, "asymmetry": 0.16, "isotope": "49Ti", "quadrupole_coupling_size_MHz": 2.35, "highest_NQR_line_MHz": 0.503}, "Cl1": {"Vzz_1e21_V_per_m2": -9.96, "asymmetry": 0.42, "Vzz_axis": "at 89° to its shortest bond (to Ti)", "isotope": "35Cl", "quadrupole_coupling_size_MHz": 19.7, "highest_NQR_line_MHz": 10.1}, "Cl2": {"Vzz_1e21_V_per_m2": -9.75, "asymmetry": 0.59, "Vzz_axis": "at 87° to its shortest bond (to Ti)", "isotope": "35Cl", "quadrupole_coupling_size_MHz": 19.3, "highest_NQR_line_MHz": 10.2}, "Cl3": {"Vzz_1e21_V_per_m2": 7.66, "asymmetry": 0.31, "Vzz_axis": "towards a neighbouring Ti", "isotope": "35Cl", "quadrupole_coupling_size_MHz": 15.1, "highest_NQR_line_MHz": 7.68}, "Cl4": {"Vzz_1e21_V_per_m2": 6.02, "asymmetry": 0.38, "Vzz_axis": "towards a neighbouring Ti", "isotope": "35Cl", "quadrupole_coupling_size_MHz": 11.9, "highest_NQR_line_MHz": 6.08}, "Cl5": {"Vzz_1e21_V_per_m2": -3.01, "asymmetry": 0.04, "Vzz_axis": "at 90° to its shortest bond (to Tl)", "isotope": "35Cl", "quadrupole_coupling_size_MHz": 5.95, "highest_NQR_line_MHz": 2.97}, "Cl6": {"Vzz_1e21_V_per_m2": -2.98, "asymmetry": 0.27, "Vzz_axis": "at 74° to its shortest bond (to Tl)", "isotope": "35Cl", "quadrupole_coupling_size_MHz": 5.89, "highest_NQR_line_MHz": 2.98}}}, "structure": {"cell": {"a": 16.289, "b": 7.304, "c": 8.968, "beta": 96.71}, "sites": [["Tl", "2a", 0, 0, 0], ["Tl", "4c", 0.2389, 0.5018, 0.7915], ["Tl", "4c", 0.2485, 0.0088, 0.7873], ["Ti", "2b", 0, 0.2737, 0.5], ["Ti", "2b", 0, 0.7554, 0.5], ["Cl", "4c", 0.0262, 0.5001, 0.6892], ["Cl", "4c", 0.0307, 0.0219, 0.6749], ["Cl", "4c", 0.1365, 0.265, 0.4602], ["Cl", "4c", 0.1383, 0.758, 0.4613], ["Cl", "4c", 0.1457, 0.2597, 0.0054], ["Cl", "4c", 0.1476, 0.7509, 0.9868]], "relaxed_in": "r²SCAN+U+rVV10 (U = 1.4 eV on Ti)", "starting_structure": "a calculated one from the Alexandria database"}, "ground_state": {"method": "r²SCAN+U+rVV10", "program": "dft", "energy_above_hull_meV_per_atom": 103, "magnetic_order": "antiferromagnetic"}, "notes_on_the_results": {"notes": ["By Löwdin's projections, Cl1's p orbital along the axis of Vzz holds 1.88 electrons, and the two across it 1.74 each on average; Cl2's p orbital along the axis of Vzz holds 1.89 electrons, and the two across it 1.75 each on average; Cl3's p orbital along the axis of Vzz holds 1.70 electrons, and the two across it 1.83 each on average. These counts move charge from anions to cations, so they compare only between sites with like neighbours, and to about 0.03 electron. In our tests an imbalance of under 0.2 electron followed the gradient poorly.", "Where the asymmetry is near 1, Vzz's sign and axis say little.", "The remaining notes are on the crystal's structure and ground state.", "The crystal's relaxation began in space group C2/m with 19 atoms in the primitive cell, and didn't keep that symmetry.", "The spins lie 7.3 Å or more apart and hardly couple, so they would be paramagnetic at all but the lowest temperatures.", "The electrons with a U may settle in several states, and this is the lowest that a search found in this cell.", "The ground state's band edges weren't searched for again with spin–orbit coupling, so its gap with that may be too wide."]}, "run_times": {"this_property": ["r²SCAN+U+rVV10 single point with electric field gradients (38 atoms, 60 k-points, spin-polarised): 9.8 min on 16 vCPUs (Intel Xeon).", "r²SCAN+U+rVV10 single point (38 atoms, 60 k-points, spin-polarised): 9.6 min on 16 vCPUs (Intel Xeon).", "Together these used 5.2 vCPU-hours."]}}